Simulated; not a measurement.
{"material": "amorphous Ge₀.₇Sm₀.₃O₁.₈₅ on GaN", "family": "amorphous insulators on GaN and silicon carbide", "design": {"channel": "GaN", "host": "Ge", "guest": "Sm", "share": 0.3, "nitrogen": 0}, "what": "one periodic stack of amorphous Ge₀.₇Sm₀.₃O₁.₈₅ and GaN(0001), with two interfaces", "formula": "Ga120Sm12Ge28H18N120O83", "method": "Quenched from the melt with the learned potential PET-MAD, and partly relaxed in r²SCAN (our DFT code) with the channel's inner planes held. The barriers use this stack's line-up, HSE06 edges for the channel, and dielectric-dependent PBE0 edges for the vibrating glass. The channel is two mirrored halves, whose backs are capped with hydrogen and face each other across a gap.", "check_against_measurements": {"summary": "Barriers for holes were compared with 18 photoemission values from three groups, mostly of simple oxides on GaN. A change of insulator within one group's values was 0.63 eV off, against 1.03 eV for predicting no change, but among the metal oxides alone it was hardly better than predicting no change. Barriers for electrons failed the same check (1.6 eV off, no better than no change), and oxynitrides, the interface's own dipole and the other properties are unchecked.", "properties": {"barrier for holes": {"bar": "missed, with an error in a change of 0.63 eV, where 0.5 was allowed and predicting no change gives 1.03", "least_change_taken_as_resolved": "0.65 eV"}}, "failed": {"barrier for electrons": "an error in a change of 1.63 eV, against a bar of 0.50 and 1.60 for predicting no change"}}, "known_limit": "Against 12 measured cases on GaN and SiC, ten of this method's conduction edges were within about 0.8 eV, as often high as low. MgO's was about 3 eV too low, and that of an oxide of Al and Ti 1.5 eV too high. So a change in the barrier for electrons between insulators was no better than predicting none. Where our DFT code holds a lanthanide's 4f shell in the core, it uses pslibrary's PAW files with an added f projector. That projector was set by agreement with VASP, so a repeat in VASP isn't wholly independent.", "caveats": ["The learned potential treated Sm as Y. DFT has Sm with its 4f shell in the core, so the edges leave out any 4f levels.", "By our own rule, a cell is partly crystallised if its cations' strongest Bragg peak is over half a perfect crystal's. Glassy ones have 0.15 to 0.4 of it, and some lie between.", "The hybrid's gaps of these glasses can miss those of real films by about 2 eV either way. Silica's is 9.9 eV against a measured 8.9 (Afanas'ev and Stesmans, 2000), and MgO's barriers on GaN are 2.3 eV for holes and 0.1 for electrons, against a measured 1.2 and 2.8 (Supardan and colleagues, 2019)."], "quench_ps": 13.8, "partly_crystallised": false, "strongest_bragg_peak_of_the_cations": 0.18, "barriers_ev": {"electrons": 0.831, "holes": 1.905}, "r2scan_gap_at_one_k_point_ev": 2.425, "largest_force_left_ev_angstrom": 0.576, "structure_from_learned_potential": {"lattice_angstrom": [[9.567, 5.524, 0.0], [-9.567, 5.524, 0.0], [0.0, 0.0, 46.71]], "sites_fractional": [["Ga", 0.9983, 0.4994, 0.5995], ["Ga", 0.1768, 0.8357, 0.6023], ["Ga", 0.0039, 0.9974, 0.601], ["Ga", 0.1686, 0.3343, 0.6015], ["Ga", 0.3343, 0.6642, 0.6003], ["Ga", 0.3408, 0.1682, 0.6019], ["Ga", 0.5016, 0.502, 0.5995], ["Ga", 0.6706, 0.8342, 0.6003], ["Ga", 0.5049, 0.9994, 0.5993], ["Ga", 0.6629, 0.3315, 0.6017], ["Ga", 0.8347, 0.6679, 0.5991], ["Ga", 0.8375, 0.1674, 0.5999], ["N", 0.1669, 0.6662, 0.5869], ["N", 0.3384, 0.0007, 0.5868], ["N", 0.1716, 0.1676, 0.5887], ["N", 0.3337, 0.4988, 0.5862], ["N", 0.5013, 0.8307, 0.5868], ["N", 0.5017, 0.3356, 0.5866], ["N", 0.6686, 0.6686, 0.5862], ["N", 0.8387, 0.0005, 0.5864], ["N", 0.6683, 0.1684, 0.5871], ["N", 0.8307, 0.4973, 0.5874], ["N", 0.0074, 0.8313, 0.5871], ["N", 0.0016, 0.334, 0.5865], ["Ga", 0.1668, 0.6672, 0.5454], ["Ga", 0.3334, 0.9999, 0.5453], ["Ga", 0.1676, 0.1671, 0.5461], ["Ga", 0.333, 0.4997, 0.545], ["Ga", 0.5, 0.8325, 0.5451], ["Ga", 0.5001, 0.3334, 0.5452], ["Ga", 0.6666, 0.667, 0.5448], ["Ga", 0.8343, 1.0, 0.5451], ["Ga", 0.6669, 0.1673, 0.5452], ["Ga", 0.8327, 0.4992, 0.5453], ["Ga", 0.0018, 0.8333, 0.5454], ["Ga", 0.0005, 0.3334, 0.5451], ["N", 0.0, 0.5, 0.5314], ["N", 0.1667, 0.8333, 0.5314], ["N", 0.0, 0.0, 0.5314], ["N", 0.1667, 0.3333, 0.5314], ["N", 0.3333, 0.6667, 0.5314], ["N", 0.3333, 0.1667, 0.5314], ["N", 0.5, 0.5, 0.5314], ["N", 0.6667, 0.8333, 0.5314], ["N", 0.5, 0.0, 0.5314], ["N", 0.6667, 0.3333, 0.5314], ["N", 0.8333, 0.6667, 0.5314], ["N", 0.8333, 0.1667, 0.5314], ["Ga", 0.0, 0.5, 0.4895], ["Ga", 0.1667, 0.8333, 0.4895], ["Ga", 0.0, 0.0, 0.4895], ["Ga", 0.1667, 0.3333, 0.4895], ["Ga", 0.3333, 0.6667, 0.4895], ["Ga", 0.3333, 0.1667, 0.4895], ["Ga", 0.5, 0.5, 0.4895], ["Ga", 0.6667, 0.8333, 0.4895], ["Ga", 0.5, 0.0, 0.4895], ["Ga", 0.6667, 0.3333, 0.4895], ["Ga", 0.8333, 0.6667, 0.4895], ["Ga", 0.8333, 0.1667, 0.4895], ["N", 0.1667, 0.6667, 0.4758], ["N", 0.3333, 1.0, 0.4758], ["N", 0.1667, 0.1667, 0.4758], ["N", 0.3333, 0.5, 0.4758], ["N", 0.5, 0.8333, 0.4758], ["N", 0.5, 0.3333, 0.4758], ["N", 0.6667, 0.6667, 0.4758], ["N", 0.8333, 1.0, 0.4758], ["N", 0.6667, 0.1667, 0.4758], ["N", 0.8333, 0.5, 0.4758], ["N", 0.0, 0.8333, 0.4758], ["N", 1.0, 0.3333, 0.4758], ["Ga", 0.1667, 0.6667, 0.4339], ["Ga", 0.3333, 1.0, 0.4339], ["Ga", 0.1667, 0.1667, 0.4339], ["Ga", 0.3333, 0.5, 0.4339], ["Ga", 0.5, 0.8333, 0.4339], ["Ga", 0.5, 0.3333, 0.4339], ["Ga", 0.6667, 0.6667, 0.4339], ["Ga", 0.8333, 1.0, 0.4339], ["Ga", 0.6667, 0.1667, 0.4339], ["Ga", 0.8333, 0.5, 0.4339], ["Ga", 0.0, 0.8333, 0.4339], ["Ga", 1.0, 0.3333, 0.4339], ["N", 0.0, 0.5, 0.4202], ["N", 0.1667, 0.8333, 0.4202], ["N", 0.0, 0.0, 0.4202], ["N", 0.1667, 0.3333, 0.4202], ["N", 0.3333, 0.6667, 0.4202], ["N", 0.3333, 0.1667, 0.4202], ["N", 0.5, 0.5, 0.4202], ["N", 0.6667, 0.8333, 0.4202], ["N", 0.5, 0.0, 0.4202], ["N", 0.6667, 0.3333, 0.4202], ["N", 0.8333, 0.6667, 0.4202], ["N", 0.8333, 0.1667, 0.4202], ["Ga", 0.0, 0.5, 0.3783], ["Ga", 0.1667, 0.8333, 0.3783], ["Ga", 0.0, 0.0, 0.3783], ["Ga", 0.1667, 0.3333, 0.3783], ["Ga", 0.3333, 0.6667, 0.3783], ["Ga", 0.3333, 0.1667, 0.3783], ["Ga", 0.5, 0.5, 0.3783], ["Ga", 0.6667, 0.8333, 0.3783], ["Ga", 0.5, 0.0, 0.3783], ["Ga", 0.6667, 0.3333, 0.3783], ["Ga", 0.8333, 0.6667, 0.3783], ["Ga", 0.8333, 0.1667, 0.3783], ["N", 0.1667, 0.6667, 0.3646], ["N", 0.3333, 1.0, 0.3646], ["N", 0.1667, 0.1667, 0.3646], ["N", 0.3333, 0.5, 0.3646], ["N", 0.5, 0.8333, 0.3646], ["N", 0.5, 0.3333, 0.3646], ["N", 0.6667, 0.6667, 0.3646], ["N", 0.8333, 1.0, 0.3646], ["N", 0.6667, 0.1667, 0.3646], ["N", 0.8333, 0.5, 0.3646], ["N", 0.0, 0.8333, 0.3646], ["N", 1.0, 0.3333, 0.3646], ["H", 0.3333, 1.0, 0.3427], ["H", 0.1667, 0.1667, 0.3427], ["H", 0.3333, 0.5, 0.3427], ["H", 0.5, 0.8333, 0.3427], ["H", 0.6667, 0.6667, 0.3427], ["H", 0.6667, 0.1667, 0.3427], ["H", 0.8333, 0.5, 0.3427], ["H", 0.0, 0.8333, 0.3427], ["H", 1.0, 0.3333, 0.3427], ["Ga", 0.0005, 0.5, 0.0025], ["Ga", 0.1742, 0.8334, 0.0002], ["Ga", 0.0003, 0.9967, 0.0016], ["Ga", 0.1679, 0.3341, 0.9993], ["Ga", 0.3322, 0.662, 0.9997], ["Ga", 0.3372, 0.1642, 0.9983], ["Ga", 0.5044, 0.4976, 0.9988], ["Ga", 0.6646, 0.8296, 0.001], ["Ga", 0.5035, 0.0007, 0.0001], ["Ga", 0.671, 0.3313, 0.0004], ["Ga", 0.8404, 0.6671, 0.9984], ["Ga", 0.8358, 0.1643, 0.002], ["N", 0.1697, 0.6663, 0.0146], ["N", 0.3379, 0.0004, 0.0141], ["N", 0.1684, 0.1658, 0.0123], ["N", 0.3361, 0.4974, 0.0137], ["N", 0.4981, 0.8305, 0.0132], ["N", 0.5028, 0.3297, 0.013], ["N", 0.6745, 0.6679, 0.0131], ["N", 0.8336, 0.9969, 0.0144], ["N", 0.6696, 0.1643, 0.0149], ["N", 0.8338, 0.5015, 0.0139], ["N", 0.005, 0.8324, 0.0134], ["N", 0.9996, 0.3316, 0.0144], ["Ga", 0.168, 0.6674, 0.0558], ["Ga", 0.3341, 0.0005, 0.0554], ["Ga", 0.1677, 0.1672, 0.0548], ["Ga", 0.3339, 0.4997, 0.0551], ["Ga", 0.4992, 0.8329, 0.0553], ["Ga", 0.5001, 0.3328, 0.0549], ["Ga", 0.668, 0.6664, 0.055], ["Ga", 0.8331, 0.9994, 0.0561], ["Ga", 0.6667, 0.1663, 0.056], ["Ga", 0.833, 0.5005, 0.0556], ["Ga", 0.0004, 0.8324, 0.0553], ["Ga", 0.0003, 0.333, 0.0559], ["N", 0.0, 0.5, 0.0693], ["N", 0.1667, 0.8333, 0.0693], ["N", 0.0, 0.0, 0.0693], ["N", 0.1667, 0.3333, 0.0693], ["N", 0.3333, 0.6667, 0.0693], ["N", 0.3333, 0.1667, 0.0693], ["N", 0.5, 0.5, 0.0693], ["N", 0.6667, 0.8333, 0.0693], ["N", 0.5, 0.0, 0.0693], ["N", 0.6667, 0.3333, 0.0693], ["N", 0.8333, 0.6667, 0.0693], ["N", 0.8333, 0.1667, 0.0693], ["Ga", 0.0, 0.5, 0.1112], ["Ga", 0.1667, 0.8333, 0.1112], ["Ga", 0.0, 0.0, 0.1112], ["Ga", 0.1667, 0.3333, 0.1112], ["Ga", 0.3333, 0.6667, 0.1112], ["Ga", 0.3333, 0.1667, 0.1112], ["Ga", 0.5, 0.5, 0.1112], ["Ga", 0.6667, 0.8333, 0.1112], ["Ga", 0.5, 0.0, 0.1112], ["Ga", 0.6667, 0.3333, 0.1112], ["Ga", 0.8333, 0.6667, 0.1112], ["Ga", 0.8333, 0.1667, 0.1112], ["N", 0.1667, 0.6667, 0.1249], ["N", 0.3333, 1.0, 0.1249], ["N", 0.1667, 0.1667, 0.1249], ["N", 0.3333, 0.5, 0.1249], ["N", 0.5, 0.8333, 0.1249], ["N", 0.5, 0.3333, 0.1249], ["N", 0.6667, 0.6667, 0.1249], ["N", 0.8333, 1.0, 0.1249], ["N", 0.6667, 0.1667, 0.1249], ["N", 0.8333, 0.5, 0.1249], ["N", 0.0, 0.8333, 0.1249], ["N", 1.0, 0.3333, 0.1249], ["Ga", 0.1667, 0.6667, 0.1668], ["Ga", 0.3333, 1.0, 0.1668], ["Ga", 0.1667, 0.1667, 0.1668], ["Ga", 0.3333, 0.5, 0.1668], ["Ga", 0.5, 0.8333, 0.1668], ["Ga", 0.5, 0.3333, 0.1668], ["Ga", 0.6667, 0.6667, 0.1668], ["Ga", 0.8333, 1.0, 0.1668], ["Ga", 0.6667, 0.1667, 0.1668], ["Ga", 0.8333, 0.5, 0.1668], ["Ga", 0.0, 0.8333, 0.1668], ["Ga", 1.0, 0.3333, 0.1668], ["N", 0.0, 0.5, 0.1805], ["N", 0.1667, 0.8333, 0.1805], ["N", 0.0, 0.0, 0.1805], ["N", 0.1667, 0.3333, 0.1805], ["N", 0.3333, 0.6667, 0.1805], ["N", 0.3333, 0.1667, 0.1805], ["N", 0.5, 0.5, 0.1805], ["N", 0.6667, 0.8333, 0.1805], ["N", 0.5, 0.0, 0.1805], ["N", 0.6667, 0.3333, 0.1805], ["N", 0.8333, 0.6667, 0.1805], ["N", 0.8333, 0.1667, 0.1805], ["Ga", 0.0, 0.5, 0.2224], ["Ga", 0.1667, 0.8333, 0.2224], ["Ga", 0.0, 0.0, 0.2224], ["Ga", 0.1667, 0.3333, 0.2224], ["Ga", 0.3333, 0.6667, 0.2224], ["Ga", 0.3333, 0.1667, 0.2224], ["Ga", 0.5, 0.5, 0.2224], ["Ga", 0.6667, 0.8333, 0.2224], ["Ga", 0.5, 0.0, 0.2224], ["Ga", 0.6667, 0.3333, 0.2224], ["Ga", 0.8333, 0.6667, 0.2224], ["Ga", 0.8333, 0.1667, 0.2224], ["N", 0.1667, 0.6667, 0.2361], ["N", 0.3333, 1.0, 0.2361], ["N", 0.1667, 0.1667, 0.2361], ["N", 0.3333, 0.5, 0.2361], ["N", 0.5, 0.8333, 0.2361], ["N", 0.5, 0.3333, 0.2361], ["N", 0.6667, 0.6667, 0.2361], ["N", 0.8333, 1.0, 0.2361], ["N", 0.6667, 0.1667, 0.2361], ["N", 0.8333, 0.5, 0.2361], ["N", 0.0, 0.8333, 0.2361], ["N", 1.0, 0.3333, 0.2361], ["H", 0.3333, 1.0, 0.2579], ["H", 0.1667, 0.1667, 0.2579], ["H", 0.3333, 0.5, 0.2579], ["H", 0.5, 0.8333, 0.2579], ["H", 0.6667, 0.6667, 0.2579], ["H", 0.6667, 0.1667, 0.2579], ["H", 0.8333, 0.5, 0.2579], ["H", 0.0, 0.8333, 0.2579], ["H", 1.0, 0.3333, 0.2579], ["O", 0.4456, 0.9662, 0.8565], ["O", 0.8129, 0.1236, 0.9608], ["O", 0.6668, 0.5476, 0.689], ["Sm", 0.6039, 0.0965, 0.7231], ["Ge", 0.6125, 0.0911, 0.8436], ["Sm", 0.5072, 0.6386, 0.932], ["O", 0.3889, 0.5822, 0.8481], ["O", 0.3159, 0.1233, 0.7258], ["Ge", 0.9957, 0.7408, 0.7165], ["O", 0.4034, 0.8188, 0.6897], ["O", 0.1194, 0.9673, 0.921], ["O", 0.8073, 0.8052, 0.9198], ["Ge", 0.4455, 0.5668, 0.7496], ["Ge", 0.419, 0.8882, 0.8915], ["O", 0.0495, 0.9874, 0.813], ["O", 0.5705, 0.5946, 0.8869], ["O", 0.7336, 0.0316, 0.7507], ["Ge", 0.796, 0.0161, 0.7845], ["O", 0.1116, 0.2014, 0.7103], ["O", 0.3414, 0.1515, 0.9592], ["O", 0.7915, 0.4617, 0.9125], ["O", 0.195, 0.8466, 0.9611], ["O", 0.2247, 0.8468, 0.6412], ["O", 0.2157, 0.7256, 0.8102], ["Ge", 0.2827, 0.2545, 0.7142], ["O", 0.5934, 0.4064, 0.7852], ["O", 0.0554, 0.4868, 0.9156], ["Ge", 0.1785, 0.4928, 0.9432], ["Ge", 0.9067, 0.8258, 0.6591], ["Ge", 0.5116, 0.5091, 0.6733], ["O", 0.6941, 0.2771, 0.7503], ["O", 0.8232, 0.6667, 0.6387], ["O", 0.158, 0.5328, 0.6889], ["Sm", 0.1721, 0.481, 0.8767], ["O", 0.3234, 0.642, 0.96], ["O", 0.1359, 0.3391, 0.9611], ["Ge", 0.8269, 0.1598, 0.8899], ["Ge", 0.3174, 0.4984, 0.8157], ["Ge", 0.2688, 0.9603, 0.7402], ["O", 0.6392, 0.2968, 0.6953], ["O", 0.7314, 0.3276, 0.9633], ["O", 0.9492, 0.9541, 0.9621], ["Ge", 0.9659, 0.8251, 0.9346], ["Sm", 0.0567, 0.1872, 0.8345], ["Ge", 0.3727, 0.9087, 0.6615], ["O", 0.8798, 0.1732, 0.8045], ["O", 0.7193, 0.0405, 0.8624], ["O", 0.8954, 0.7378, 0.788], ["O", 0.9387, 0.9885, 0.8608], ["O", 0.2568, 0.7317, 0.8845], ["O", 0.5306, 0.9785, 0.64], ["O", 0.8985, 0.6737, 0.958], ["O", 0.4387, 0.0585, 0.6842], ["Sm", 0.6555, 0.4414, 0.7345], ["Sm", 0.8276, 0.503, 0.6703], ["O", 0.5265, 0.0313, 0.9607], ["O", 0.4346, 0.593, 0.7881], ["Ge", 0.8101, 0.9636, 0.9446], ["O", 0.0163, 0.9715, 0.6392], ["O", 0.8443, 0.0357, 0.9099], ["O", 0.8061, 0.714, 0.8469], ["O", 0.3801, 0.9947, 0.912], ["Sm", 0.6898, 0.4398, 0.8739], ["Sm", 0.7194, 0.8309, 0.877], ["O", 0.9804, 0.8705, 0.7351], ["Ge", 0.4501, 0.3197, 0.8088], ["Sm", 0.748, 0.2846, 0.7938], ["Sm", 0.6817, 0.6514, 0.8002], ["Ge", 0.1557, 0.5021, 0.6516], ["O", 0.011, 0.7057, 0.9103], ["O", 0.6241, 0.6303, 0.7508], ["O", 0.4899, 0.5162, 0.6379], ["O", 0.6566, 0.341, 0.6418], ["O", 0.3874, 0.3879, 0.7398], ["O", 0.5342, 0.4574, 0.8352], ["Ge", 0.936, 0.5401, 0.9337], ["Sm", 0.3562, 0.9459, 0.8026], ["O", 0.2944, 0.5008, 0.9142], ["O", 0.1115, 0.8579, 0.8555], ["O", 0.9504, 0.0269, 0.7669], ["O", 0.9994, 0.4989, 0.6402], ["O", 0.8797, 0.5638, 0.7211], ["O", 0.4382, 0.5807, 0.6956], ["Ge", 0.4287, 0.4383, 0.8696], ["O", 0.9913, 0.7453, 0.6789], ["O", 0.4058, 0.3193, 0.6837], ["O", 0.48, 0.3253, 0.8845], ["O", 0.69, 0.8526, 0.6397], ["O", 0.8376, 0.8716, 0.6868], ["O", 0.2881, 0.3272, 0.8061], ["O", 0.5361, 0.8347, 0.9009], ["O", 0.5291, 0.5148, 0.9614], ["Ge", 0.0703, 0.5718, 0.8182], ["O", 0.0226, 0.5698, 0.8566], ["O", 0.3091, 0.6492, 0.6395], ["O", 0.3835, 0.1533, 0.6389], ["O", 0.6913, 0.2725, 0.8449], ["O", 0.3409, 0.6384, 0.7392], ["O", 0.9727, 0.2734, 0.871], ["Ge", 0.3258, 0.6479, 0.7017], ["O", 0.4217, 0.9766, 0.7542], ["Sm", 0.8978, 0.0244, 0.7184], ["Ge", 0.2739, 0.9981, 0.9399], ["Ge", 0.6808, 0.1678, 0.9475], ["O", 0.1368, 0.4479, 0.8212], ["O", 0.8235, 0.1576, 0.6388], ["Ge", 0.0054, 0.9046, 0.7758], ["O", 0.7209, 0.04, 0.6915], ["O", 0.5923, 0.0508, 0.8071], ["O", 0.1763, 0.8004, 0.7222], ["O", 0.2432, 0.3291, 0.8634], ["O", 0.6542, 0.8379, 0.9607], ["O", 0.0292, 0.525, 0.9636], ["O", 0.7184, 0.8635, 0.8044], ["Ge", 0.7042, 0.0033, 0.6551], ["Ge", 0.0984, 0.7266, 0.8775], ["O", 0.4023, 0.1513, 0.8152], ["Ge", 0.9679, 0.8696, 0.8415], ["Ge", 0.5083, 0.2297, 0.6665], ["O", 0.9178, 0.4894, 0.8004], ["O", 0.185, 0.9478, 0.7734], ["O", 0.1565, 0.3534, 0.6404], ["O", 0.7058, 0.1846, 0.9098]]}, "structure_after_r2scan": {"lattice_angstrom": [[9.567, 5.524, 0.0], [-9.567, 5.524, 0.0], [0.0, 0.0, 46.71]], "sites_fractional": [["Ga", 0.9959, 0.5002, 0.5988], ["Ga", 0.1727, 0.8367, 0.6013], ["Ga", 0.0013, 0.9993, 0.6008], ["Ga", 0.1661, 0.3347, 0.6013], ["Ga", 0.3315, 0.6649, 0.6001], ["Ga", 0.3375, 0.1708, 0.601], ["Ga", 0.4995, 0.5031, 0.5988], ["Ga", 0.6667, 0.835, 0.6], ["Ga", 0.5017, 0.0003, 0.5987], ["Ga", 0.6605, 0.3329, 0.601], ["Ga", 0.8332, 0.6702, 0.599], ["Ga", 0.8345, 0.1676, 0.6002], ["N", 0.1648, 0.6674, 0.5865], ["N", 0.3363, 0.0029, 0.5866], ["N", 0.1682, 0.1685, 0.5882], ["N", 0.3309, 0.4997, 0.5859], ["N", 0.498, 0.8317, 0.5865], ["N", 0.4998, 0.3369, 0.586], ["N", 0.6669, 0.6701, 0.5861], ["N", 0.8355, 0.001, 0.5865], ["N", 0.6663, 0.1692, 0.5869], ["N", 0.8287, 0.4994, 0.5872], ["N", 0.0049, 0.8336, 0.5868], ["N", 0.9986, 0.3339, 0.5865], ["Ga", 0.1667, 0.6674, 0.5451], ["Ga", 0.3334, 0.0003, 0.5451], ["Ga", 0.1669, 0.1673, 0.5459], ["Ga", 0.3324, 0.4997, 0.5449], ["Ga", 0.4996, 0.8326, 0.5449], ["Ga", 0.4999, 0.3336, 0.5448], ["Ga", 0.6665, 0.6673, 0.5447], ["Ga", 0.8339, 0.0002, 0.5451], ["Ga", 0.6669, 0.1674, 0.5451], ["Ga", 0.8323, 0.4996, 0.5451], ["Ga", 0.0014, 0.8337, 0.5452], ["Ga", 0.0001, 0.3331, 0.545], ["N", 0.0, 0.5, 0.5314], ["N", 0.1667, 0.8333, 0.5314], ["N", 0.0, 0.0, 0.5314], ["N", 0.1667, 0.3333, 0.5314], ["N", 0.3333, 0.6667, 0.5314], ["N", 0.3333, 0.1667, 0.5314], ["N", 0.5, 0.5, 0.5314], ["N", 0.6667, 0.8333, 0.5314], ["N", 0.5, 0.0, 0.5314], ["N", 0.6667, 0.3333, 0.5314], ["N", 0.8333, 0.6667, 0.5314], ["N", 0.8333, 0.1667, 0.5314], ["Ga", 0.0, 0.5, 0.4895], ["Ga", 0.1667, 0.8333, 0.4895], ["Ga", 0.0, 0.0, 0.4895], ["Ga", 0.1667, 0.3333, 0.4895], ["Ga", 0.3333, 0.6667, 0.4895], ["Ga", 0.3333, 0.1667, 0.4895], ["Ga", 0.5, 0.5, 0.4895], ["Ga", 0.6667, 0.8333, 0.4895], ["Ga", 0.5, 0.0, 0.4895], ["Ga", 0.6667, 0.3333, 0.4895], ["Ga", 0.8333, 0.6667, 0.4895], ["Ga", 0.8333, 0.1667, 0.4895], ["N", 0.1667, 0.6667, 0.4758], ["N", 0.3333, 1.0, 0.4758], ["N", 0.1667, 0.1667, 0.4758], ["N", 0.3333, 0.5, 0.4758], ["N", 0.5, 0.8333, 0.4758], ["N", 0.5, 0.3333, 0.4758], ["N", 0.6667, 0.6667, 0.4758], ["N", 0.8333, 1.0, 0.4758], ["N", 0.6667, 0.1667, 0.4758], ["N", 0.8333, 0.5, 0.4758], ["N", 0.0, 0.8333, 0.4758], ["N", 1.0, 0.3333, 0.4758], ["Ga", 0.1667, 0.6667, 0.4339], ["Ga", 0.3333, 1.0, 0.4339], ["Ga", 0.1667, 0.1667, 0.4339], ["Ga", 0.3333, 0.5, 0.4339], ["Ga", 0.5, 0.8333, 0.4339], ["Ga", 0.5, 0.3333, 0.4339], ["Ga", 0.6667, 0.6667, 0.4339], ["Ga", 0.8333, 1.0, 0.4339], ["Ga", 0.6667, 0.1667, 0.4339], ["Ga", 0.8333, 0.5, 0.4339], ["Ga", 0.0, 0.8333, 0.4339], ["Ga", 1.0, 0.3333, 0.4339], ["N", 0.0, 0.5, 0.4202], ["N", 0.1667, 0.8333, 0.4202], ["N", 0.0, 0.0, 0.4202], ["N", 0.1667, 0.3333, 0.4202], ["N", 0.3333, 0.6667, 0.4202], ["N", 0.3333, 0.1667, 0.4202], ["N", 0.5, 0.5, 0.4202], ["N", 0.6667, 0.8333, 0.4202], ["N", 0.5, 0.0, 0.4202], ["N", 0.6667, 0.3333, 0.4202], ["N", 0.8333, 0.6667, 0.4202], ["N", 0.8333, 0.1667, 0.4202], ["Ga", 0.0, 0.5, 0.3783], ["Ga", 0.1667, 0.8333, 0.3783], ["Ga", 0.0, 0.0, 0.3783], ["Ga", 0.1667, 0.3333, 0.3783], ["Ga", 0.3333, 0.6667, 0.3783], ["Ga", 0.3333, 0.1667, 0.3783], ["Ga", 0.5, 0.5, 0.3783], ["Ga", 0.6667, 0.8333, 0.3783], ["Ga", 0.5, 0.0, 0.3783], ["Ga", 0.6667, 0.3333, 0.3783], ["Ga", 0.8333, 0.6667, 0.3783], ["Ga", 0.8333, 0.1667, 0.3783], ["N", 0.1667, 0.6667, 0.3646], ["N", 0.3333, 1.0, 0.3646], ["N", 0.1667, 0.1667, 0.3646], ["N", 0.3333, 0.5, 0.3646], ["N", 0.5, 0.8333, 0.3646], ["N", 0.5, 0.3333, 0.3646], ["N", 0.6667, 0.6667, 0.3646], ["N", 0.8333, 1.0, 0.3646], ["N", 0.6667, 0.1667, 0.3646], ["N", 0.8333, 0.5, 0.3646], ["N", 0.0, 0.8333, 0.3646], ["N", 1.0, 0.3333, 0.3646], ["H", 0.3333, 1.0, 0.3427], ["H", 0.1667, 0.1667, 0.3427], ["H", 0.3333, 0.5, 0.3427], ["H", 0.5, 0.8333, 0.3427], ["H", 0.6667, 0.6667, 0.3427], ["H", 0.6667, 0.1667, 0.3427], ["H", 0.8333, 0.5, 0.3427], ["H", 0.0, 0.8333, 0.3427], ["H", 1.0, 0.3333, 0.3427], ["Ga", 0.9964, 0.4969, 0.0046], ["Ga", 0.1718, 0.8335, 0.9999], ["Ga", 0.9974, 0.9977, 0.0001], ["Ga", 0.1652, 0.3359, 0.9992], ["Ga", 0.3311, 0.6647, 0.0015], ["Ga", 0.3308, 0.1642, 0.999], ["Ga", 0.5016, 0.4992, 0.9988], ["Ga", 0.6634, 0.833, 0.0015], ["Ga", 0.4994, 0.0009, 0.001], ["Ga", 0.6654, 0.3316, 0.0011], ["Ga", 0.8373, 0.6678, 0.9991], ["Ga", 0.8322, 0.1651, 0.0019], ["N", 0.166, 0.6666, 0.0151], ["N", 0.3338, 0.0008, 0.0145], ["N", 0.1633, 0.1667, 0.0125], ["N", 0.3343, 0.4983, 0.014], ["N", 0.4972, 0.8325, 0.0143], ["N", 0.4977, 0.3303, 0.0132], ["N", 0.6727, 0.6698, 0.0131], ["N", 0.8329, 0.999, 0.0142], ["N", 0.6675, 0.1659, 0.0152], ["N", 0.8301, 0.5023, 0.0142], ["N", 0.0021, 0.833, 0.0128], ["N", 0.997, 0.3295, 0.0152], ["Ga", 0.1675, 0.6679, 0.0562], ["Ga", 0.3336, 0.0005, 0.0556], ["Ga", 0.1662, 0.167, 0.0548], ["Ga", 0.3335, 0.4993, 0.0553], ["Ga", 0.4993, 0.8335, 0.0558], ["Ga", 0.499, 0.3327, 0.055], ["Ga", 0.6675, 0.6668, 0.0552], ["Ga", 0.8334, 1.0, 0.0559], ["Ga", 0.6666, 0.1663, 0.0562], ["Ga", 0.8319, 0.5005, 0.0561], ["Ga", 0.0002, 0.8332, 0.0551], ["Ga", 1.0, 0.332, 0.0563], ["N", 0.0, 0.5, 0.0693], ["N", 0.1667, 0.8333, 0.0693], ["N", 0.0, 0.0, 0.0693], ["N", 0.1667, 0.3333, 0.0693], ["N", 0.3333, 0.6667, 0.0693], ["N", 0.3333, 0.1667, 0.0693], ["N", 0.5, 0.5, 0.0693], ["N", 0.6667, 0.8333, 0.0693], ["N", 0.5, 0.0, 0.0693], ["N", 0.6667, 0.3333, 0.0693], ["N", 0.8333, 0.6667, 0.0693], ["N", 0.8333, 0.1667, 0.0693], ["Ga", 0.0, 0.5, 0.1112], ["Ga", 0.1667, 0.8333, 0.1112], ["Ga", 0.0, 0.0, 0.1112], ["Ga", 0.1667, 0.3333, 0.1112], ["Ga", 0.3333, 0.6667, 0.1112], ["Ga", 0.3333, 0.1667, 0.1112], ["Ga", 0.5, 0.5, 0.1112], ["Ga", 0.6667, 0.8333, 0.1112], ["Ga", 0.5, 0.0, 0.1112], ["Ga", 0.6667, 0.3333, 0.1112], ["Ga", 0.8333, 0.6667, 0.1112], ["Ga", 0.8333, 0.1667, 0.1112], ["N", 0.1667, 0.6667, 0.1249], ["N", 0.3333, 1.0, 0.1249], ["N", 0.1667, 0.1667, 0.1249], ["N", 0.3333, 0.5, 0.1249], ["N", 0.5, 0.8333, 0.1249], ["N", 0.5, 0.3333, 0.1249], ["N", 0.6667, 0.6667, 0.1249], ["N", 0.8333, 1.0, 0.1249], ["N", 0.6667, 0.1667, 0.1249], ["N", 0.8333, 0.5, 0.1249], ["N", 0.0, 0.8333, 0.1249], ["N", 1.0, 0.3333, 0.1249], ["Ga", 0.1667, 0.6667, 0.1668], ["Ga", 0.3333, 1.0, 0.1668], ["Ga", 0.1667, 0.1667, 0.1668], ["Ga", 0.3333, 0.5, 0.1668], ["Ga", 0.5, 0.8333, 0.1668], ["Ga", 0.5, 0.3333, 0.1668], ["Ga", 0.6667, 0.6667, 0.1668], ["Ga", 0.8333, 1.0, 0.1668], ["Ga", 0.6667, 0.1667, 0.1668], ["Ga", 0.8333, 0.5, 0.1668], ["Ga", 0.0, 0.8333, 0.1668], ["Ga", 1.0, 0.3333, 0.1668], ["N", 0.0, 0.5, 0.1805], ["N", 0.1667, 0.8333, 0.1805], ["N", 0.0, 0.0, 0.1805], ["N", 0.1667, 0.3333, 0.1805], ["N", 0.3333, 0.6667, 0.1805], ["N", 0.3333, 0.1667, 0.1805], ["N", 0.5, 0.5, 0.1805], ["N", 0.6667, 0.8333, 0.1805], ["N", 0.5, 0.0, 0.1805], ["N", 0.6667, 0.3333, 0.1805], ["N", 0.8333, 0.6667, 0.1805], ["N", 0.8333, 0.1667, 0.1805], ["Ga", 0.0, 0.5, 0.2224], ["Ga", 0.1667, 0.8333, 0.2224], ["Ga", 0.0, 0.0, 0.2224], ["Ga", 0.1667, 0.3333, 0.2224], ["Ga", 0.3333, 0.6667, 0.2224], ["Ga", 0.3333, 0.1667, 0.2224], ["Ga", 0.5, 0.5, 0.2224], ["Ga", 0.6667, 0.8333, 0.2224], ["Ga", 0.5, 0.0, 0.2224], ["Ga", 0.6667, 0.3333, 0.2224], ["Ga", 0.8333, 0.6667, 0.2224], ["Ga", 0.8333, 0.1667, 0.2224], ["N", 0.1667, 0.6667, 0.2361], ["N", 0.3333, 1.0, 0.2361], ["N", 0.1667, 0.1667, 0.2361], ["N", 0.3333, 0.5, 0.2361], ["N", 0.5, 0.8333, 0.2361], ["N", 0.5, 0.3333, 0.2361], ["N", 0.6667, 0.6667, 0.2361], ["N", 0.8333, 1.0, 0.2361], ["N", 0.6667, 0.1667, 0.2361], ["N", 0.8333, 0.5, 0.2361], ["N", 0.0, 0.8333, 0.2361], ["N", 1.0, 0.3333, 0.2361], ["H", 0.3333, 1.0, 0.2579], ["H", 0.1667, 0.1667, 0.2579], ["H", 0.3333, 0.5, 0.2579], ["H", 0.5, 0.8333, 0.2579], ["H", 0.6667, 0.6667, 0.2579], ["H", 0.6667, 0.1667, 0.2579], ["H", 0.8333, 0.5, 0.2579], ["H", 0.0, 0.8333, 0.2579], ["H", 1.0, 0.3333, 0.2579], ["O", 0.4433, 0.0036, 0.8581], ["O", 0.8068, 0.1321, 0.9609], ["O", 0.6632, 0.5649, 0.6871], ["Sm", 0.5832, 0.1047, 0.7228], ["Ge", 0.6106, 0.1244, 0.8449], ["Sm", 0.5072, 0.6547, 0.9321], ["O", 0.3761, 0.6329, 0.8443], ["O", 0.3288, 0.1512, 0.7275], ["Ge", 0.9862, 0.755, 0.7179], ["O", 0.3836, 0.8304, 0.6893], ["O", 0.1088, 0.9517, 0.9182], ["O", 0.7816, 0.8123, 0.9202], ["Ge", 0.4372, 0.5896, 0.749], ["Ge", 0.4083, 0.9157, 0.8916], ["O", 0.0453, 0.0278, 0.8117], ["O", 0.5537, 0.6074, 0.8857], ["O", 0.7145, 0.0488, 0.7533], ["Ge", 0.7829, 0.0335, 0.7863], ["O", 0.106, 0.2069, 0.7105], ["O", 0.3078, 0.1466, 0.9603], ["O", 0.8061, 0.4394, 0.9124], ["O", 0.1903, 0.8445, 0.961], ["O", 0.2104, 0.8492, 0.6404], ["O", 0.2058, 0.7314, 0.8076], ["Ge", 0.2788, 0.27, 0.7143], ["O", 0.5724, 0.4182, 0.7844], ["O", 0.0878, 0.5674, 0.9192], ["Ge", 0.1796, 0.5113, 0.9449], ["Ge", 0.9005, 0.8322, 0.6593], ["Ge", 0.5071, 0.5263, 0.672], ["O", 0.686, 0.2978, 0.7477], ["O", 0.8245, 0.6745, 0.6383], ["O", 0.1485, 0.5333, 0.688], ["Sm", 0.1823, 0.5253, 0.8763], ["O", 0.3228, 0.6557, 0.9623], ["O", 0.1405, 0.3525, 0.961], ["Ge", 0.8206, 0.1775, 0.892], ["Ge", 0.305, 0.53, 0.8147], ["Ge", 0.2628, 0.9814, 0.7418], ["O", 0.6266, 0.3067, 0.6937], ["O", 0.7087, 0.3282, 0.9632], ["O", 0.9425, 0.9543, 0.9604], ["Ge", 0.9426, 0.8201, 0.9295], ["Sm", 0.0498, 0.2123, 0.8357], ["Ge", 0.3581, 0.9202, 0.6607], ["O", 0.8723, 0.1938, 0.8049], ["O", 0.7216, 0.0736, 0.862], ["O", 0.9034, 0.7801, 0.7963], ["O", 0.9272, 0.9955, 0.8593], ["O", 0.2393, 0.7725, 0.8825], ["O", 0.5178, 0.9844, 0.6396], ["O", 0.8964, 0.6729, 0.9544], ["O", 0.4197, 0.069, 0.6828], ["Sm", 0.6349, 0.4554, 0.7329], ["Sm", 0.8267, 0.5086, 0.6707], ["O", 0.5143, 0.0307, 0.9622], ["O", 0.4237, 0.6147, 0.7867], ["Ge", 0.8034, 0.9709, 0.9439], ["O", 0.0066, 0.9782, 0.6392], ["O", 0.8416, 0.049, 0.9098], ["O", 0.792, 0.7241, 0.8466], ["O", 0.3809, 0.0217, 0.9146], ["Sm", 0.7307, 0.4892, 0.8734], ["Sm", 0.6968, 0.8467, 0.8722], ["O", 0.9596, 0.8765, 0.7372], ["Ge", 0.431, 0.3391, 0.8085], ["Sm", 0.7377, 0.2999, 0.7917], ["Sm", 0.6664, 0.6646, 0.8002], ["Ge", 0.1491, 0.5011, 0.6507], ["O", 0.9399, 0.709, 0.8982], ["O", 0.6175, 0.6584, 0.7498], ["O", 0.4785, 0.5124, 0.6367], ["O", 0.6482, 0.3438, 0.6406], ["O", 0.3766, 0.4115, 0.7387], ["O", 0.5202, 0.4768, 0.8347], ["Ge", 0.9289, 0.5385, 0.937], ["Sm", 0.3391, 0.9628, 0.8062], ["O", 0.2856, 0.5133, 0.9156], ["O", 0.1002, 0.8737, 0.8468], ["O", 0.9292, 0.041, 0.7663], ["O", 0.9942, 0.499, 0.6392], ["O", 0.8707, 0.5784, 0.7226], ["O", 0.4404, 0.6079, 0.6931], ["Ge", 0.4361, 0.4404, 0.8707], ["O", 0.9888, 0.7612, 0.6802], ["O", 0.4024, 0.3377, 0.6842], ["O", 0.5083, 0.348, 0.8851], ["O", 0.6712, 0.8497, 0.6393], ["O", 0.8238, 0.8756, 0.6859], ["O", 0.2756, 0.3561, 0.8058], ["O", 0.514, 0.847, 0.8992], ["O", 0.5308, 0.5226, 0.9615], ["Ge", 0.0547, 0.587, 0.8173], ["O", 0.0086, 0.5903, 0.8555], ["O", 0.302, 0.6498, 0.6392], ["O", 0.3664, 0.166, 0.6389], ["O", 0.6966, 0.3047, 0.8447], ["O", 0.3291, 0.6534, 0.7371], ["O", 0.9745, 0.3011, 0.8769], ["Ge", 0.3159, 0.6586, 0.6997], ["O", 0.4092, 0.9892, 0.7569], ["Sm", 0.8819, 0.0358, 0.7179], ["Ge", 0.2579, 0.9975, 0.9407], ["Ge", 0.6653, 0.1684, 0.9483], ["O", 0.1186, 0.4617, 0.8212], ["O", 0.8141, 0.1546, 0.639], ["Ge", 0.0001, 0.935, 0.7763], ["O", 0.6987, 0.0394, 0.6909], ["O", 0.581, 0.0729, 0.8091], ["O", 0.1674, 0.8222, 0.7239], ["O", 0.2559, 0.3639, 0.8645], ["O", 0.6494, 0.8517, 0.9621], ["O", 0.0037, 0.4958, 0.9659], ["O", 0.7113, 0.8865, 0.8086], ["Ge", 0.6875, 0.0011, 0.6547], ["Ge", 0.0775, 0.7563, 0.8739], ["O", 0.3827, 0.1748, 0.8185], ["Ge", 0.9488, 0.8821, 0.8355], ["Ge", 0.4968, 0.2413, 0.6651], ["O", 0.9022, 0.5153, 0.7994], ["O", 0.1781, 0.9803, 0.7737], ["O", 0.1496, 0.3517, 0.6402], ["O", 0.6772, 0.1672, 0.911]]}, "definitions": "The barrier for holes is the channel's valence edge less the insulator's, and that for electrons is the insulator's conduction edge less the channel's. By our own rule, the glass's valence edge passes over one filled level for every 20 anions, which in oxides usually puts it 0.2 to 0.7 eV under the highest, and with nitrogen can put it further. Its conduction edge passes over up to as many empty levels that are spread over fewer than ten atoms.", "run_times": ["r²SCAN and HSE06 on the channel's crystal in our DFT code (4 atoms): 11 s on 16 vCPUs (Intel Xeon).", "melt, quench and vibrations of the glass with PET-MAD, 6 runs (114 atoms): 2,715 to 2,934 s each on 4 vCPUs (AMD EPYC).", "r²SCAN relaxation of the glass in our DFT code, 6 runs (114 atoms): 329 to 1,053 s each on 16 vCPUs (Intel Xeon).", "levels of the glass in our DFT code, once with HSE06 and twice with dielectric-dependent PBE0, 6 runs (114 atoms): 584 to 788 s each on 16 vCPUs (Intel Xeon).", "melt and quench of the insulator on the channel with PET-MAD, 10 runs (291 atoms): 1,338 to 1,993 s each on 16 vCPUs (AMD EPYC).", "r²SCAN relaxation of the stack in our DFT code, 10 runs (381 atoms): 588 to 1,429 s each on 16 vCPUs (Intel Xeon)."]}